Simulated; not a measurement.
{"formula": "LaSc2Ni9", "space_group": "P6_3/mmc", "property": "plasma frequency and Fermi velocity", "method": {"name": "r²SCAN", "program": "The DFT code and BoltzTraP2 26.3.1", "known_error": "In our tests on 28 metals, its plasma frequencies missed the measured ones by 13% in the median and were mostly too high, most of all in the magnets Fe and FeSn, at 1.7 and 2.6 times the measured."}, "notes": ["BoltzTraP2 interpolated the bands from 2349 irreducible k-points. The sums over the Fermi surface are at 300 K, without spin–orbit coupling. The plasma frequency is Drude's, unscreened. All electrons are taken to have one mean free path λ, which isn't calculated. Correlations that make electrons heavier are left out.", "These are the figures of the magnetic order that is given, and can change much with that order."], "caution": "The crystal's structure or ground state is in some doubt; see the notes after the results.", "structure": {"cell": {"a": 4.884, "c": 15.803}, "sites": [["La", "2c", "1/3", "2/3", 0.25], ["Sc", "4f", "1/3", "2/3", 0.0365], ["Ni", "2a", 0, 0, 0], ["Ni", "2b", 0, 0, 0.25], ["Ni", "2d", "1/3", "2/3", 0.75], ["Ni", "12k", 0.1683, 0.3366, 0.621]], "relaxed_in": "r²SCAN", "starting_structure": "a calculated one from the Alexandria database"}, "values": {"plasma_frequency_eV": 2.6, "rms_fermi_velocity_1e5_m_per_s": 1.99, "resistivity_times_mean_free_path_1e-16_ohm_m2": 16.2, "lowest_plasma_frequency_eV": 2.58, "highest_plasma_frequency_eV": 2.64, "resistivity_times_mean_free_path_along_best_axis_1e-16_ohm_m2": 15.9, "resistivity_times_mean_free_path_along_worst_axis_1e-16_ohm_m2": 16.4, "spin_polarisation_of_current_percent": 0}, "ground_state": {"method": "r²SCAN", "program": "dft", "energy_above_hull_meV_per_atom": 0, "magnetic_order": "ferromagnetic", "kind_of_order_is_decided_in_this_method": false}, "notes_on_the_results": {"notes": ["The plasma frequency is 2.58 eV in the ab plane and 2.64 along c, with a root mean square of 2.60.", "The resistivity times λ is 16.4 × 10⁻¹⁶ Ω m² in the ab plane and 15.9 along c, with a harmonic mean of 16.2.", "The mean plasma frequency is 1.84 eV for the majority spin and 1.84 eV for the minority spin, which add in squares. In these sums the two spins have 0.27 and 0.62 states per eV and atom, with root-mean-square velocities of 2.56 and 1.69 × 10⁵ m/s. With one relaxation time, the current's spin polarisation is 0%.", "The remaining notes are on the crystal's structure and ground state.", "The magnetic order is undecided, since the lowest states are too close to rank with confidence. DFT often gives a metal weak moments that the real one lacks, so this one's may not be real."]}, "run_times": {"this_property": ["r²SCAN single point with band energies, 31 runs (24 atoms, 400 k-points, spin-polarised): from 49 s (bands at 72 k-points) to 3.8 min (bands at 188 k-points) on 16 vCPUs, summing to 64 min.", "BoltzTraP2, band interpolation and Boltzmann transport, 6 runs (24 atoms, 31 bands): from 4 s (28 irreducible k-points) to 44 s (2,349 irreducible k-points) on 4 vCPUs (AMD EPYC), summing to 75 s.", "Together these used 17 vCPU-hours."]}}